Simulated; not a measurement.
{"formula": "Cr2(SO4)3", "space_group": "R-3", "property": "relaxed structure and ground state", "method": {"name": "MS2", "program": "VASP 6.6.1", "in_general": "The crystal is relaxed with density functional theory in VASP, a plane-wave PAW code, using MS2, a meta-GGA functional, with spin. DFT starts from a learned potential's guess (PET-MAD or PET-OMat) where that lies near the starting structure, and from the starting structure too where the guess goes far. A few collinear magnetic orders are tried wherever a moment survives, and the relaxation keeps the starting symmetry unless such an order lowers it. All this is at 0 K, for perfectly ordered crystals, without zero-point energy, spin–orbit coupling, a Hubbard U or long-range dispersion forces. VASP gives the energies, forces and stresses, and our own optimiser moves the atoms and the cell, with the stress corrected for the finite cutoff. In our tests, runs on one structure settled in states up to 0.17 eV per atom apart, and volumes were up to 8% too small."}, "structure": {"cell": {"a": 8.131, "c": 22.094}, "sites": [["Cr", "6c", 0, 0, 0.1443], ["Cr", "6c", 0, 0, 0.3481], ["S", "18f", 0.0023, 0.2909, 0.7494], ["O", "18f", 0.0098, 0.8022, 0.1925], ["O", "18f", 0.0373, 0.2068, 0.089], ["O", "18f", 0.087, 0.2272, 0.702], ["O", "18f", 0.0865, 0.2289, 0.3999]], "relaxed_in": "MS2", "starting_structure": "a measured one from the Crystallography Open Database", "before_relaxation": {"space_group": "R-3", "cell": {"a": 8.124, "c": 21.944}, "sites": [["Cr", "6c", 0, 0, 0.1439], ["Cr", "6c", 0, 0, 0.3492], ["S", "18f", 0.0023, 0.2908, 0.7493], ["O", "18f", 0.0073, 0.8036, 0.1927], ["O", "18f", 0.0349, 0.2049, 0.0891], ["O", "18f", 0.0824, 0.2252, 0.7009], ["O", "18f", 0.0849, 0.2271, 0.4008]]}}, "values": {"volume_Å3_per_atom": 12.4, "density_g_per_cm3": 3.09, "formation_energy_eV_per_atom": -1.637, "band_gap_eV": 3.27, "least_direct_gap_eV": 3.32, "magnetic_order": "antiferromagnetic", "net_spin_moment_μB_per_formula_unit": 0.0, "largest_atomic_spin_moment_μB": 2.38}, "measured": ["Measured at an unlisted temperature: a = 8.124 Å and c = 21.944 Å (Zeitschrift für Kristallographie 204, 57, 1993; COD 9011500). The relaxed volume is 0.9% larger. In the measured cell, the relaxed fractional coordinates put every atom within 0.04 Å of its measured place."], "notes_on_the_results": {"notes": ["Relaxed Cr₂(SO₄)₃: space group R-3, 34 atoms in the primitive cell, 12.40 Å³ per atom, 3.09 g/cm³", "Neighbours: Cr1 and Cr2 have 6 O at 1.96 to 1.99 Å [CrO₆ octahedron, angles 84 to 98°]. S has 4 O (3 at 1.47 and 1 at 1.48 Å). O1, O2, O3 and O4 have 1 S at 1.47 to 1.48 Å and 1 Cr at 1.96 to 1.99 Å (S–O–Cr 136 to 151°).", "Formation energy: −1.637 eV per atom, from antiferromagnetic bcc Cr (space group Im-3m), orthorhombic S₈ (space group Fddd) and O₂ molecules.", "Magnetism: antiferromagnetic, with no net moment. Spins are opposed in all of the Cr1–Cr2 pairs at 4.50 Å and in all of the Cr2–Cr2 pairs at 4.74 Å. The spins form alternating (012) layers, 2.4 to 3.5 Å apart. The moments within atomic spheres, whose radii are about 0.4 of each atom's shortest bond and so grow with it, are Cr1 ±2.38, Cr2 ±2.38 μB.", "This is the lowest state found from 14 collinear starts. On the structure relaxed from parallel spins, rougher runs with fewer k-points give the states these energies in meV per Cr, by the share of pairs that are opposed: all of Cr1–Cr2 at 4.50 Å, 2/3 of Cr2–Cr2 at 4.74 Å and 1/3 of Cr1–Cr1 at 4.80 Å, −5.9; all of Cr1–Cr2 at 4.50 Å, 1/3 of Cr2–Cr2 at 4.74 Å and 2/3 of Cr1–Cr1 at 4.80 Å, −5.6; all of Cr1–Cr2 at 4.50 Å, 2/3 of Cr2–Cr2 at 4.74 Å and 2/3 of Cr1–Cr1 at 4.80 Å, −4.8; this order (all of Cr1–Cr2 at 4.50 Å, all of Cr2–Cr2 at 4.74 Å and all of Cr1–Cr1 at 4.80 Å), −4.4; parallel, 0. With the full k-points, and relaxed only where that promised a gain, this state lies 4.4 meV per Cr below parallel spins. Relaxing this order promised next to no gain, so its structure is the one to which the parallel start relaxed. The order that is lowest in the list ends 1.1 meV per Cr above this one. The list leaves out further states, from −3.4 up.", "Band gap (MS2): 3.27 eV, indirect, from the zone-boundary point k = (0.5, 0, 0.5) to the zone-boundary point k = (0, 0.5, 1). The least direct gap is 3.32 eV, at a point near k = (0.02, 0.3, 0.43). Here k is in the reciprocal axes of the conventional cell."]}, "run_times": {"this_calculation": ["The learned potential PET-OMat, first guess at the structure, which DFT may not use (34 atoms): 10 s on 4 vCPUs (AMD EPYC).", "VASP, MS2 single point, 18 runs (spin-polarised): from 4.2 min (34 atoms, 16 k-points, light settings) to 46 min (68 atoms, 16 k-points, light settings) on 16 vCPUs, summing to 5.3 h.", "VASP, MS2 single point (34 atoms, 16 k-points, light settings): 3.4 h on 4 vCPUs (AMD EPYC).", "VASP, MS2 single point, 2 runs (68 atoms, spin-polarised): 68 min (32 k-points) and 2.6 h (24 k-points) on 32 vCPUs.", "The learned potential PET-OMat, finite-difference Hessian to precondition DFT's relaxation (34 atoms): 12 s on 4 vCPUs (AMD EPYC).", "VASP, MS2 relaxation (34 atoms, 16 k-points, spin-polarised, 6 steps): 47 min on 16 vCPUs (Intel Xeon).", "VASP, MS2 single point with band energies (34 atoms, 4×4×4 k-mesh, bands at 118 k-points, spin-polarised): 90 min on 32 vCPUs (AMD EPYC).", "Together these used 277 vCPU-hours."]}}